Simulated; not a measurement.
{"title": "The resistivity that dilute Sn adds to Al", "method": "Plane-wave PAW DFT in our DFT code, at 570 eV with a Fermi–Dirac smearing of 0.1 eV. In a small cell of 64 sites, r²SCAN relaxed each defect from one or more shaken starts with no symmetry, and the lowest end was searched for lower electronic and magnetic states in each functional but LAK, which is run without spin, and only where r²SCAN finds no moment. A moment that gains under 0.01 eV is dropped. That form, and up to two within 0.2 eV of it, were then relaxed with their symmetry held in a large cell of 216 sites at the crystal's own lattice, which chose between them. The resistivity is that of a lone defect in the infinite metal, to all orders in the large cell's self-consistent potential (on 4×4×4 k-points), and is averaged over its equivalent sites and orientations. One at.% is one defect for each 100 of the crystal's atoms. PBEsol, RPBE and LAK take the same structure, scaled to their own volume of the crystal. It's the cold, dilute limit, with no phonons, clusters or Kondo effect, and with no spin–orbit coupling unless that is named.", "our tests": "In our r²SCAN tests on about ten symmetric defects in six good metals, a denser mesh or a smearing of 0.04 eV changed the resistivity by at most 2%, and a cell of half the size by at most 4% (or 5% for one very weak scatterer). On 28 impurities' places, about twice as many fresh starts of the same kinds found nothing lower by more than about 0.01 eV, but other kinds of start often did. The functionals' spread is no bound on the error. Where H, B, C, N, O, F, P, S, Cl or Ar stands for a host atom, it was also searched from farther off that site. That found a lower form or pair at about one site in five, as their records say. Other guests had that search only in a few roomy hosts. About 600 of the searched sites also had a wider search in VASP, which led to a still lower form or pair at about 4% of them, so some of the rest probably have one too.", "lab check": "This method passed its lab check on elemental metals. The main method differed from the measured residual resistivities of 67 solutes and vacancies, in 12 elemental metals, by 30% on average, where our limit for passing is 35%. The 6 vacancies were off by a factor of 1.6 on average (5 too high), and the 12 solutes in cobalt by a factor of 1.6 on average (11 too low). The worst was a magnetic solute, too low by a factor of 4.9 in r²SCAN, but within a quarter in three other functionals. The main method differed from 6 less certain values, among them Ru's only two, by a factor of 2.3 on average. We found no measurement for Rh, Ir or a compound.", "host": {"formula": "Al", "structure": "fcc", "space group": "Fm-3m (225)", "a, b and c in r²SCAN, Å": [3.995, 3.995, 3.995]}, "defects": [{"defect": "Sn on the Al site", "the added resistivity in the dilute limit, in µΩ·cm per at.%, as a mean over directions": {"r²SCAN": 0.458, "PBEsol": 0.409, "RPBE": 0.398, "LAK": 0.384}, "the methods' range, as % of their mean": 18, "that resistivity from the small cell, in r²SCAN": {"relaxed": 0.443, "with the host's atoms left on their sites": 0.399}, "the relaxed defect, in r²SCAN": {"nearest atoms' distances from it, Å (and those of their sites in the perfect crystal)": ["12 Al at 2.91 (2.83)"], "largest move of a host atom, Å": 0.08, "swelling of the crystal at a fixed number of sites, Å³, from the stress": 11.5}, "search": {"starts": 1}}], "series": ["The resistivity of Sn in place of an atom in conductors for wiring", "The resistivity of foreign atoms on the Al site of Al"], "structures, in r²SCAN": {"crystal": {"primitive vectors, Å": [[0.0, 1.9977, 1.9977], [1.9977, 0.0, 1.9977], [1.9977, 1.9977, 0.0]], "atoms, Å": ["Al 0 0 0"], "supercell, in primitive vectors": [[6, 0, 0], [0, 6, 0], [0, 0, 6]]}, "Sn on the Al site": {"place in the crystal, Å": [0.0, 0.0, 0.0], "nearest atoms, from there": ["Sn 0 0 0", "Al 2.057 2.057 0", "Al -2.057 -2.057 0", "Al 2.057 0 2.057", "Al 0 -2.057 2.057", "Al -2.057 0 -2.057", "Al 0 2.057 -2.057", "Al 0 2.057 2.057", "Al -2.057 0 2.057", "Al -2.057 2.057 0", "Al 0 -2.057 -2.057", "Al 2.057 0 -2.057", "Al 2.057 -2.057 0", "Al 0 0 3.99", "Al 0 3.99 0", "Al -3.99 0 0", "Al 3.99 0 0", "Al 0 -3.99 0", "Al 0 0 -3.99"]}}, "run_times": ["r²SCAN relaxation of the perfect crystal in our DFT code (1 atoms): 3 s on 8 vCPUs (AMD EPYC).", "r²SCAN relaxations from several starts, without symmetry, in our DFT code (64 atoms): 127 s on 16 vCPUs (Intel Xeon 6975P-C).", "r²SCAN search for lower electronic states in our DFT code (64 atoms): 52 s on 16 vCPUs (Intel Xeon 6975P-C).", "PBEsol stresses of the perfect crystal, for its volume, in our DFT code (1 atoms): 5 s on 8 vCPUs (AMD EPYC).", "PBEsol search for lower electronic states in our DFT code (64 atoms): 24 s on 16 vCPUs (AMD EPYC).", "RPBE stresses of the perfect crystal, for its volume, in our DFT code (1 atoms): 6 s on 8 vCPUs (AMD EPYC).", "RPBE search for lower electronic states in our DFT code (64 atoms): 61 s on 16 vCPUs (Intel Xeon 6975P-C).", "r²SCAN relaxation in our DFT code (216 atoms): 77 s on 16 vCPUs (AMD EPYC 9755).", "r²SCAN residual resistivity in our DFT code, 3 runs (64 to 216 atoms): 73 to 387 s each on 16 vCPUs (AMD EPYC 9755, Intel Xeon 6975P-C).", "PBEsol residual resistivity in our DFT code (216 atoms): 366 s on 16 vCPUs (Intel Xeon).", "RPBE residual resistivity in our DFT code (216 atoms): 290 s on 16 vCPUs (Intel Xeon).", "LAK stresses of the perfect crystal, for its volume, in our DFT code (1 atoms): 6 s on 8 vCPUs (AMD EPYC).", "LAK residual resistivity in our DFT code (216 atoms): 356 s on 16 vCPUs (Intel Xeon).", "r²SCAN single point on the perfect supercell in our DFT code, 2 runs (64 to 216 atoms): 6 to 13 s each on 16 vCPUs (AMD EPYC).", "PBEsol single point on the perfect supercell in our DFT code (216 atoms): 13 s on 16 vCPUs (AMD EPYC).", "RPBE single point on the perfect supercell in our DFT code (216 atoms): 14 s on 16 vCPUs (AMD EPYC).", "r²SCAN stresses of the perfect crystal, for its volume, in our DFT code (1 atoms): 4 s on 8 vCPUs (AMD EPYC)."]}